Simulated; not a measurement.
{"material": "F-43m SiGe(110) on Pnma GeSe(001)", "family": "junctions of semiconductors and insulators", "design": {"substrate": "GeSe", "film": "SiGe", "fit": 1}, "method": "One abrupt interface between two stoichiometric slabs in vacuum, at 0 K, with the film strained to the substrate. Indices are on the axes of each space group's standard setting. Each crystal was relaxed beforehand in r²SCAN+rVV10 in VASP. The learned potential PET-MAD ranked its faces and endings, and with D3 chose the arrangement, and but for magnetic metals and some other magnets set the film's thinning and inner displacements and each slab's far face, which DFT holds as they are. r²SCAN+rVV10 in our DFT code (PAW, 480 eV, dipole correction) relaxed up to 6 Å on each side of the interface, and the same atoms of each slab alone, for up to three pairs of endings. The values are those of the pair with the highest work of separation less the cost of its two cuts, which is the potential's less what the bare slabs gain in DFT. Band edges are those of the unstrained bulk crystals in HSE06, plus any spin–orbit shift from r²SCAN in VASP, lined up by the atoms' potentials in each slab's middle, and followed to the interface along any field there.", "check_against_measurements": {"summary": "The valence offsets were compared with published measurements on 103 pairs, whatever face was measured, and the conduction offsets on 40, many of them derived from measured gaps. They were 0.91 and 0.93 eV off (root mean square). Half of the valence offsets were within 0.38 eV, but 19 missed by over 1 eV, and the worst by 3.9 eV. Sorted afterwards, those with a face that is said to be made neutral by a partly filled plane, or with a warning of a field, did no better than predicting no change, and those with a gap of over 6 eV were about 1.2 eV off. The work and the dipole are unchecked. About a fifth of the library was added after this comparison: most of its magnets, ordered alloys and semimetals, every crystal of over 24 atoms, and those with Pr, Nd or a noble gas.", "properties": {"valence offset": {"bar": "missed, with a mean error in a change of 0.92 eV, against a bar of 0.35 and 1.76 for predicting no change", "least_change_taken_as_resolved": "0.95 eV"}, "conduction offset": {"bar": "missed, with a mean error in a change of 0.70 eV, against a bar of 0.35 and 1.42 for predicting no change", "least_change_taken_as_resolved": "0.95 eV"}}}, "known_limit": "Our DFT code often warns that a k-mesh, which is shifted off Γ, lacks the crystal's symmetry. For 107 bulk crystals with that warning, the HSE06 gaps were within 0.1 eV of VASP's. Its effect on the slabs is untested.", "warnings": ["Nothing tests how far the two crystals would react in time, or whether this interface could be grown. Other faces, endings or oxygen contents can give very different values."], "caution": "Some of these results are doubtful; see the notes after them.", "substrate": {"formula": "GeSe", "space_group": "Pnma", "lattice_lengths_A": [10.904, 3.785, 4.571], "face": "(001)", "cells_in_the_ending": 1, "outer_planes_before_relaxing": "Ge, Se₂ at 1.8 Å, Ge at 2.3 Å", "on_the_relaxed_bare_face": "each element's outermost atom lies at a depth of 0.0 Å for Ge and 1.2 Å for Se", "hse06_gap_eV": 1.33, "r2scan_rvv10_gap_without_spin_orbit_coupling_eV": 1.04, "spin_orbit_coupling_included": true, "bare_ionisation_energy_eV": 4.86, "bare_electron_affinity_eV": 3.53}, "film": {"formula": "SiGe", "space_group": "F-43m", "lattice_lengths_A": [5.53, 5.53, 5.53], "face": "(110)", "cells_in_the_ending": 1, "outer_planes_before_relaxing": "SiGe, SiGe at 2.0 Å", "on_the_relaxed_bare_face": "each element's outermost atom lies at a depth of 0.0 Å for Ge and 0.8 Å for Si", "note": "The lattice lengths are the unstrained crystal's, and the bare levels the strained film's.", "hse06_gap_eV": 1.01, "r2scan_rvv10_gap_without_spin_orbit_coupling_eV": 0.72, "spin_orbit_coupling_included": true, "bare_ionisation_energy_eV": 5.07, "bare_electron_affinity_eV": 4.06}, "fit": "2 cells of SiGe(110) on 1 of GeSe(001), with [1-10] along [010], in 41.3 Å² and 92 atoms; the film is strained by −1.4% and −3.2% in the plane and +1.4% along its normal", "values": {"valence_offset_eV": 0.28, "conduction_offset_eV": -0.04, "work_of_separation_J_per_m2": 1.09, "shortest_distance_across_A": 2.37, "interface_dipole_eV": 0.49, "alignment": "between types I and II, as the two conduction edges are nearly level"}, "standard_errors": {}, "definitions": {"valence_offset_eV": "The film's valence edge less the substrate's.", "conduction_offset_eV": "The film's conduction edge less the substrate's.", "work_of_separation_J_per_m2": "The energy to part the interface into two relaxed slabs, with the film still strained.", "shortest_distance_across_A": "The shortest distance between an atom of the substrate and one of the film.", "interface_dipole_eV": "How far joining raises the film's levels against the substrate's, from where a common vacuum level puts them."}, "search": ["the learned potential PET-MAD, with D3's dispersion, relaxed 32 placings, and has a work of separation of 1.07 J/m² for this one", "GeSe ends, before relaxing and in one cell of its face, in Ge, Se₂ at 1.8 Å, Ge at 2.3 Å", "SiGe ends, before relaxing and in one cell of its face, in SiGe, SiGe at 2.0 Å", "the far face of SiGe, away from the interface, is capped with hydrogen, which the count of atoms includes"], "other_endings": [], "bonding": "shortest distance across 2.37 Å (Si–Se, the film's atom first); contacts within 1.17 times their covalent radii and 0.7 Å of both atoms' shortest: Si–Se 2.4 per nm² at 2.37 Å, Si–Ge 2.4 per nm² at 2.43 Å", "structure": {"cell_A": [[3.785, 0.0, 0.0], [0.0, 10.904, 0.0], [0.0, 0.0, 61.44]], "symbols": "Ge Se Se Ge Ge Se Se Ge Ge Se Se Ge Ge Se Se Ge Ge Se Se Ge Ge Se Se Ge Ge Se Se Ge Ge Se Se Ge Ge Se Se Ge Ge Se Se Ge Ge Si Ge Si Ge Si Ge Si Ge Si Ge Si Ge Si Ge Si Ge Si Ge Si Ge Si Ge Si H H Ge Si Ge Si Ge Si Ge Si Ge Si Ge Si Ge Si Ge Si Ge Si Ge Si Ge Si Ge Si H H", "substrate_atoms": 40, "positions_from_the_learned_potential_A": [[2.84, 0.51, 6.93], [0.95, 1.53, 8.29], [2.84, 9.2, 8.21], [0.94, 4.1, 8.76], [0.94, 9.58, 9.89], [2.84, 3.81, 10.43], [0.95, 7.09, 10.51], [2.84, 1.29, 11.08], [2.84, 6.82, 12.2], [0.95, 1.61, 12.77], [2.84, 9.29, 12.87], [0.95, 4.11, 13.35], [0.95, 9.56, 14.57], [2.84, 3.84, 15.05], [0.95, 7.06, 15.15], [2.84, 1.34, 15.63], [2.84, 6.8, 16.86], [0.95, 1.61, 17.34], [2.84, 9.29, 17.44], [0.95, 4.11, 17.92], [0.95, 9.56, 19.14], [2.84, 3.84, 19.62], [0.95, 7.06, 19.73], [2.84, 1.34, 20.21], [2.84, 6.8, 21.43], [0.95, 1.61, 21.91], [2.84, 9.29, 22.01], [0.95, 4.11, 22.49], [0.95, 9.56, 23.71], [2.84, 3.84, 24.19], [0.95, 7.06, 24.2], [2.83, 1.38, 24.81], [2.84, 6.71, 25.88], [0.94, 1.46, 26.5], [2.83, 9.21, 26.51], [0.92, 3.09, 28.47], [0.94, 9.33, 28.22], [2.81, 1.67, 29.55], [0.95, 6.79, 28.47], [2.84, 6.17, 30.07], [2.8, 6.79, 53.28], [0.91, 5.41, 53.3], [0.91, 4.08, 51.32], [2.8, 8.13, 51.32], [2.8, 6.81, 49.34], [0.91, 5.41, 49.34], [0.9, 4.08, 47.36], [2.8, 8.14, 47.36], [2.8, 6.81, 45.38], [0.91, 5.41, 45.38], [0.9, 9.54, 43.4], [2.8, 8.14, 43.4], [2.8, 6.81, 41.42], [0.91, 5.41, 41.42], [0.9, 4.08, 39.43], [2.8, 8.14, 39.43], [2.8, 6.81, 37.45], [0.91, 5.41, 37.45], [0.91, 4.05, 35.48], [2.8, 8.19, 35.51], [2.81, 6.83, 33.59], [0.91, 5.42, 33.53], [0.9, 4.36, 31.4], [2.82, 8.1, 31.58], [2.8, 7.71, 54.51], [0.91, 4.5, 54.48], [2.8, 1.34, 53.28], [0.91, 10.86, 53.3], [0.91, 9.54, 51.32], [2.8, 2.68, 51.32], [2.8, 1.36, 49.34], [0.91, 10.86, 49.34], [0.9, 9.54, 47.36], [2.8, 2.68, 47.36], [2.8, 1.36, 45.38], [0.91, 10.86, 45.38], [0.9, 4.08, 43.4], [2.8, 2.68, 43.4], [2.8, 1.36, 41.42], [0.91, 10.86, 41.42], [0.9, 9.54, 39.43], [2.8, 2.68, 39.43], [2.8, 1.36, 37.45], [0.91, 10.86, 37.45], [0.91, 9.59, 35.43], [2.8, 2.64, 35.43], [2.8, 1.34, 33.4], [0.91, 10.82, 33.34], [0.93, 9.51, 31.3], [2.8, 2.9, 31.56], [2.8, 2.26, 54.51], [0.91, 9.95, 54.48]], "relaxed_positions_A": [[2.84, 0.51, 6.93], [0.95, 1.53, 8.29], [2.84, 9.2, 8.21], [0.94, 4.1, 8.76], [0.94, 9.58, 9.89], [2.84, 3.81, 10.43], [0.95, 7.09, 10.51], [2.84, 1.29, 11.08], [2.84, 6.82, 12.2], [0.95, 1.61, 12.77], [2.84, 9.29, 12.87], [0.95, 4.11, 13.35], [0.95, 9.56, 14.57], [2.84, 3.84, 15.05], [0.95, 7.06, 15.15], [2.84, 1.34, 15.63], [2.84, 6.8, 16.86], [0.95, 1.61, 17.34], [2.84, 9.29, 17.44], [0.95, 4.11, 17.92], [0.95, 9.56, 19.14], [2.84, 3.84, 19.62], [0.95, 7.06, 19.73], [2.84, 1.34, 20.21], [2.84, 6.8, 21.43], [0.95, 1.61, 21.91], [2.84, 9.29, 22.01], [0.95, 4.11, 22.49], [0.95, 9.56, 23.71], [2.84, 3.84, 24.19], [0.94, 7.06, 24.21], [2.84, 1.37, 24.78], [2.83, 6.68, 25.89], [0.94, 1.38, 26.48], [2.83, 9.18, 26.55], [0.93, 3.01, 28.41], [0.94, 9.22, 28.29], [2.83, 1.62, 29.56], [0.93, 6.7, 28.47], [2.82, 6.16, 30.12], [2.82, 6.86, 53.26], [0.93, 5.48, 53.27], [0.93, 4.16, 51.3], [2.82, 8.21, 51.3], [2.82, 6.88, 49.32], [0.92, 5.48, 49.32], [0.92, 4.16, 47.34], [2.82, 8.21, 47.34], [2.81, 6.89, 45.36], [0.92, 5.49, 45.36], [0.92, 9.61, 43.37], [2.82, 8.21, 43.38], [2.81, 6.89, 41.39], [0.92, 5.49, 41.39], [0.92, 4.16, 39.41], [2.82, 8.21, 39.41], [2.81, 6.89, 37.43], [0.92, 5.49, 37.43], [0.93, 4.14, 35.45], [2.82, 8.26, 35.49], [2.82, 6.91, 33.57], [0.93, 5.5, 33.5], [0.93, 4.38, 31.38], [2.82, 8.14, 31.52], [2.82, 7.79, 54.48], [0.93, 4.58, 54.46], [2.82, 1.41, 53.26], [0.93, 10.94, 53.27], [0.93, 9.61, 51.3], [2.82, 2.76, 51.3], [2.82, 1.43, 49.32], [0.92, 10.94, 49.32], [0.92, 9.61, 47.34], [2.82, 2.76, 47.34], [2.81, 1.43, 45.36], [0.92, 10.94, 45.36], [0.92, 4.16, 43.37], [2.82, 2.76, 43.38], [2.81, 1.43, 41.39], [0.92, 10.94, 41.39], [0.92, 9.61, 39.41], [2.82, 2.76, 39.41], [2.81, 1.43, 37.43], [0.92, 10.94, 37.43], [0.93, 9.65, 35.42], [2.82, 2.73, 35.42], [2.82, 1.41, 33.4], [0.93, 10.89, 33.34], [0.93, 9.53, 31.33], [2.82, 2.92, 31.55], [2.82, 2.34, 54.48], [0.93, 10.03, 54.46]], "largest_force_eV_per_A": 0.029}, "notes_on_the_results": {"warnings": ["Alone, the slab of SiGe has states deep in its gap, as a face that isn't fully reconstructed does. Its bare levels, the dipole and the work may therefore be far from a real surface's, and so may the line-up where the crystals hardly bond.", "The joined cell has next to no gap in r²SCAN, so the offsets depend on how the states there are filled.", "The joined cell has rearranged, moving an atom of Se in GeSe by 2.4 Å, and another search could end elsewhere.", "The calculated cell of GeSe differs in shape from its measured one by over 5%, so the fit and the strains may not be the real crystal's."]}, "run_times": ["structure search with the learned potential PET-MAD and D3 (92 atoms): 233 s on 16 vCPUs (AMD EPYC).", "r²SCAN+rVV10 potentials and edges of a bulk crystal in our DFT code, 2 runs (2 to 8 atoms): 3 to 7 s each on 16 vCPUs (AMD EPYC).", "HSE06 band edges of a bulk crystal in our DFT code, 2 runs (2 to 8 atoms): 4 to 10 s each on 16 vCPUs (AMD EPYC).", "r²SCAN+rVV10 relaxation of a slab in our DFT code, 3 runs (40 to 92 atoms): 39 to 264 s each on 16 vCPUs (AMD EPYC).", "r²SCAN+rVV10 single point of a slab in our DFT code, 3 runs (40 to 92 atoms): 19 to 95 s each on 16 vCPUs (AMD EPYC)."]}